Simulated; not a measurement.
{"formula": "Sc2Fe5GeB2", "space_group": "P4/mbm", "property": "magnetic ground state among collinear orders", "method": {"name": "r²SCAN", "program": "dft", "known_error": "On metals of V to Ni other than oxides and halides in our tests, it told rightly whether a magnet has a net moment or is an antiferromagnet in 82 of 96, made strong magnets' net moments 14% too large on average, and gave moments to 13 of 22 that have no magnetic order. Its competing phases and elements may have used any of our builds. Put on one zero, their energies agreed within 0.13 meV per atom in nine of ten, but about one magnetic run in fifty ended in another state."}, "notes": ["The moments are spins alone, and a site's is that within a sphere whose radius is about 0.4 of its atom's shortest bond.", "A label such as Fe1 counts that element's sites, in the structure's order.", "Moments that are too large can reverse the polarisation's sign, as they do in iron.", "r²SCAN puts the magnetic metals Cr, Fe and Co too low in energy beside many of their compounds, so one that has been made can seem unstable, most of all where that element is among its competing phases.", "In our tests r²SCAN made most magnetic metals' net moments too large, a few by over half. A weak moment can be several times too large, and even a large one may not be real."], "caution": "Some of these results are doubtful; see the notes after them.", "values": {"magnetic_order": "ferromagnetic", "kind_of_order_is_decided_in_this_method": true, "net_moment_μB_per_formula_unit": 7.41, "magnetisation_T": 0.73, "site_moments_μB": {"Sc": -0.37, "Fe1": 1.81, "Fe2": 1.96, "Ge": -0.08, "B": -0.18}, "spin_polarisation_at_fermi_level_percent": -41, "list_of_orders": [{"order": "parallel spins", "energy_meV_per_magnetic_atom": 0}, {"order": "spins opposed in none of the Fe1–Fe2 pairs at 2.45 Å, none of the Fe2–Fe2 pairs at 2.82 Å and half of the Fe1–Fe1 pairs at 3.20 Å", "energy_meV_per_magnetic_atom": 12.0}, {"order": "spins opposed in none of the Fe1–Fe2 pairs at 2.45 Å, none of the Fe2–Fe2 pairs at 2.82 Å and all of the Fe1–Fe1 pairs at 3.20 Å", "energy_meV_per_magnetic_atom": 23}, {"order": "spins opposed in all of the Fe1–Fe2 pairs at 2.45 Å, all of the Fe2–Fe2 pairs at 2.82 Å and none of the Fe1–Fe1 pairs at 3.20 Å", "energy_meV_per_magnetic_atom": 130}]}, "structure": {"cell": {"a": 8.595, "c": 3.196}, "sites": [["Sc", "4g", 0.1789, 0.6789, 0], ["Fe", "2c", 0, 0.5, 0.5], ["Fe", "8j", 0.0654, 0.223, 0.5], ["Ge", "2a", 0, 0, 0], ["B", "4g", 0.382, 0.882, 0]], "relaxed_in": "r²SCAN", "starting_structure": "a calculated one from the Alexandria database"}, "ground_state": {"method": "r²SCAN", "program": "dft", "energy_above_hull_meV_per_atom": 227}, "notes_on_the_results": {"notes": ["By their coarse meshes of k-points, the list's energies can be several meV off.", "The polarisation is averaged over about 0.1 eV, and is negative since it favours the minority spin.", "The opposed moments on Sc are too small to count in the order's name, and over 0.5 μB they would make it ferrimagnetic.", "This is the lowest state found from 19 collinear starts. The list's distances and energies, per Fe, are from rougher runs with fewer k-points, on the structure relaxed from parallel spins. With the two compared states relaxed and with the full k-points, the best other state of short period (spins opposed in none of the Fe1–Fe2 pairs at 2.45 Å, none of Fe2–Fe2 at 2.82 Å and all of Fe1–Fe1 at 3.20 Å) lies 14.1 meV per Fe higher. An order that turns over less often, as with two layers up and two down, or unevenly, as with one spin in four, lies closer to parallel spins, at +9.7 meV per Fe with the full k-points, but isn't counted as the best other state. The list leaves out further states, from +51 up.", "The best other state, which lay at +23 meV per Fe in the rougher runs, has relaxed into a structure that differs from the ground state's by a strain of up to 2.0% and shifts of up to 0.03 Å. A start with parallel spins that is relaxed from there reaches no clearly lower form."]}}